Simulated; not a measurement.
{"formula": "GdAl3(BO3)4", "space_group": "R32", "property": "band gap", "method": {"name": "HSE06, without phonons or spin–orbit coupling", "program": "dft"}, "notes": ["The least direct gap is taken within one spin.", "HSE06 with spin–orbit coupling isn't set up here for magnets.", "Coordinates of k are in the reciprocal axes of the conventional cell.", "The remaining notes are on the crystal's structure and ground state.", "r²SCAN can choose the wrong magnetic order, or give one to a crystal that really has none."], "caution": "The crystal's structure or ground state is in some doubt; see the notes after the results.", "structure": {"cell": {"a": 9.307, "c": 7.253}, "sites": [["Gd", "3a", 0, 0, 0], ["Al", "9d", 0.556, 0, 0], ["B", "3b", 0, 0, 0.5], ["B", "9e", 0.4424, 0, 0.5], ["O", "9e", 0.5908, 0, 0.5], ["O", "9e", 0.8513, 0, 0.5], ["O", "18f", 0.0335, 0.2185, 0.1898]], "relaxed_in": "r²SCAN", "starting_structure": "a measured one from the Crystallography Open Database"}, "values": {"band_gap_eV": 7.22, "gap_type": "between opposite spins", "valence_top_at": "Γ", "conduction_bottom_at": "zone-boundary point k = (0.5, 0, 0.5)", "least_direct_gap_eV": 7.28, "least_direct_gap_at": "zone-boundary point k = (0.5, 0, 0.5)", "band_gap_with_spin_orbit_eV": null}, "measured": ["Measured: optical gap 7.08 eV (UV transmission cut-off edge)."], "ground_state": {"method": "r²SCAN", "program": "dft", "energy_above_hull_meV_per_atom": 0, "band_gap_eV": 4.47, "magnetic_order": "ferromagnetic", "kind_of_order_is_decided_in_this_method": false}, "notes_on_the_results": {"notes": ["The valence top is in the minority spin, and the conduction bottom in the other.", "The remaining notes are on the crystal's structure and ground state.", "The magnetic order is undecided, since the lowest states are too close to rank with confidence."], "on_the_method": {"known_error": "In our tests on 19 crystals other than halides to which it gave over 6 eV, HSE06 missed the measured gap, mostly an edge of absorption, by 0.65 eV on average, and was usually too narrow."}}, "run_times": {"this_property": ["HSE06 single point with band energies (20 atoms, 28 k-points, bands at 4 k-points, spin-polarised): 45 s on 16 vCPUs (AMD EPYC)."]}}